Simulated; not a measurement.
{"formula": "Pd2PtAu", "space_group": "R3m", "property": "relaxed structure and formation energy", "method": {"name": "r²SCAN", "program": "dft", "known_error": "On alloys and other crystals with few anions or none in our tests, it missed measured formation enthalpies by 0.05 eV per atom and volumes by 1.5% on average. Its competing phases and elements may have used any of our builds. Put on one zero, their energies agreed within 0.13 meV per atom in nine of ten, but about one magnetic run in fifty ended in another state."}, "notes": ["A learned potential took the relaxation's first steps, and DFT finished it. No distortion of lower symmetry was looked for, except any that an order of spins or orbitals brings, so the crystal may be unstable against one.", "The values with spin–orbit coupling rest on a further run, with no atom moved and the spins started along c. All the others leave it out.", "The hull is built from a list of measured and predicted phases of these elements, in the same method. Most of those were relaxed by a learned potential and then loosely by DFT, which in a few left the potential's cell as it was.", "In our tests the cohesive energies of 22 transition metals missed by 0.4 eV per atom on average, and a compound carries its elements' errors in proportion.", "The states at the Fermi level are averaged over about 0.1 eV.", "A label such as Pd1 counts that element's sites, in the structure's order.", "The formation energy is relative to fcc Pd (ferromagnetic in r²SCAN, unlike the real metal; the moments lower that metal by about 10 meV per Pd atom), fcc Pt and fcc Au.", "Our list of phases has no other structure of this formula, so none was compared.", "The magnetic orders were compared without spin–orbit coupling, which is strong on Pt, and can change which is lowest."], "caution": "Some of these results are doubtful; see the notes after them.", "values": {"formation_energy_eV_per_atom": -0.017, "energy_above_hull_meV_per_atom": 58, "cohesive_energy_eV_per_atom": 4.34, "band_gap_eV": 0.0, "states_at_fermi_level_per_eV_per_atom": 1.12, "unenhanced_sommerfeld_coefficient_mJ_per_K2_per_mol_of_atoms": 2.64, "density_g_per_cm3": 16.03, "volume_Å3_per_atom": 15.67, "magnetic_order": "ferromagnetic", "kind_of_order_is_decided_in_this_method": false, "net_moment_μB_per_formula_unit": 0.86, "formation_energy_with_spin_orbit_eV_per_atom": -0.027, "band_gap_with_spin_orbit_eV": 0.0, "states_at_fermi_level_with_spin_orbit_per_eV_per_atom": 1.2, "dimensions_of_bonding": 3, "is_polar": true, "nearest_neighbours_Å": {"Au–Au": 2.79, "Pd–Pd": 2.79, "Pt–Pt": 2.79}, "neighbours": {"Pd1": "6 Pd at 2.79 Å, 3 Pt at 2.79 Å and 3 Au at 2.85 Å [cuboctahedron]", "Pd2": "6 Pd at 2.79 Å, 3 Pt at 2.81 Å and 3 Au at 2.86 Å [anticuboctahedron]", "Pt": "6 Pt at 2.79 Å and 6 Pd (3 at 2.79 and 3 at 2.81 Å) [anticuboctahedron]", "Au": "6 Au at 2.79 Å and 6 Pd (3 at 2.85 and 3 at 2.86 Å) [cuboctahedron]"}, "lowest_mixture_of_other_formulas": [{"formula": "PdAu", "space_group": "I4_1/amd", "share_of_atoms": 0.5, "formation_energy_eV_per_atom": -0.111, "structure_is_from": "our own calculations"}, {"formula": "PdPt", "space_group": "R-3m", "share_of_atoms": 0.5, "formation_energy_eV_per_atom": -0.04, "structure_is_from": "the Materials Project"}], "energy_above_that_mixture_meV_per_atom": 58}, "structure": {"cell": {"a": 2.79, "c": 27.888}, "sites": [["Pd", "3a", 0, 0, 0], ["Pd", "3a", 0, 0, 0.1642], ["Pt", "3a", 0, 0, 0.4151], ["Au", "3a", 0, 0, 0.5825]], "relaxed_in": "r²SCAN", "before_relaxation": {"source": "a calculated one from the Alexandria database", "space_group": "R3m", "cell": {"a": 2.816, "c": 28.128}, "sites": [["Pd", "3a", 0, 0, 0], ["Pd", "3a", 0, 0, 0.1639], ["Pt", "3a", 0, 0, 0.415], ["Au", "3a", 0, 0, 0.5823]]}}, "notes_on_the_results": {"notes": ["The magnetic order is undecided, since the lowest states are too close to rank with confidence. DFT often gives a metal weak moments that the real one lacks, so this one's may not be real.", "Spin–orbit coupling takes its largest spin moment from 0.33 to 0.18 μB."]}, "run_times": {"relaxation_and_ground_state": ["The learned potential PET-MAD, first guess at the structure, which DFT may not use (4 atoms): 11 s on 4 vCPUs (AMD EPYC).", "r²SCAN single point, 12 runs: from 7 s (4 atoms, 675 k-points, light settings) to 56 s (8 atoms, 361 k-points, spin-polarised, light settings) on 4 vCPUs (Intel Xeon), summing to 6.4 min.", "r²SCAN single point (8 atoms, 1,728 k-points, spin-polarised): 39 s on 16 vCPUs (Intel Xeon).", "r²SCAN relaxation, 2 runs (4 atoms, 675 k-points, spin-polarised, 5 steps): 34 to 38 s each on 4 vCPUs (Intel Xeon).", "r²SCAN relaxation, 2 runs (4 atoms, 3,456 k-points): 25 s (6 steps) and 97 s (spin-polarised, 5 steps) on 16 vCPUs (Intel Xeon).", "r²SCAN single point, 8 runs (8 atoms, 392 k-points, spin-polarised, light settings): 25 to 62 s each on 16 vCPUs, summing to 6.3 min.", "r²SCAN single point with band energies (4 atoms, 3,456 k-points, bands at 338 k-points, spin-polarised): 92 s on 16 vCPUs (Intel Xeon).", "r²SCAN single point with density of states (4 atoms, 2,646 k-points, spin-polarised): 34 s on 16 vCPUs (Intel Xeon).", "r²SCAN+SOC single point with density of states (4 atoms, 2,646 k-points): 88 s on 16 vCPUs (Intel Xeon).", "Together these used 3.9 vCPU-hours."]}}